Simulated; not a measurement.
{"material": "amorphous SiO₂ on monolayer MoTe₂", "family": "amorphous insulators on monolayer channels", "design": {"channel": "MoTe2", "host": "Si", "guest": null, "share": 0.2, "nitrogen": 0}, "what": "one periodic stack of amorphous SiO₂ and monolayer MoTe₂, with two interfaces", "formula": "Mo12H8O110Si53Te24", "method": "A stack is periodic, with one perfect trigonal prismatic sheet of 12 formula units between the two faces of a film of the insulator. The film was melted and quenched alone by the learned potential PET-MAD, with every mass set to 25 u, and four hydrogens on each face, which extra anions balance (two H₂O in an oxide). Restraints kept it within 21 Å, the anions apart, and each hydrogen on an anion near its face. That potential, with D3's dispersion, laid the sheet on the film and set the stack's height. Then r²SCAN+rVV10 relaxed its atoms for up to about eight steps at Γ, and r²SCAN at one other k-point lined up the sheet and the film's middle by the potentials at their atoms. The insulator's edges are medians over 6 cells of the glass alone, which PET-MAD quenched and r²SCAN relaxed. They are from PBE0 with 1/ε∞ of exact exchange, in one snapshot of PET-MAD's zero-point and 300 K vibrations. The sheet is cut from the 2H crystal, as r²SCAN+rVV10 relaxes that. Its edges are the free sheet's in HSE06, each moved as spin–orbit coupling moves r²SCAN's. The code is our DFT code, but for the crystal, the spin–orbit shifts and the glass's ε∞, which are VASP's.", "check_against_measurements": {"summary": "This method failed its check, against 20 barriers for holes by photoemission on MoS₂ and WS₂ of one or more layers. A change of insulator was 1.31 eV off (root mean square), where 0.5 was allowed and predicting no change gives 1.28. The values were 1.0 eV off, and the worst, one each of TiO₂ and ZnO, 2.5 eV. Three changes of channel on silica were 0.95 eV off, against 0.57. Six conduction edges by internal photoemission were from 0.4 eV too low to 1.4 eV too high. These figures are from before hydrogen was tethered to the anions in the melt. The channel's gap, which the barrier for electrons subtracts, is unchecked, as are the density, the permittivity and the bonds.", "properties": {}}, "caveats": ["The barriers rest on the dipoles of the film's faces, which the potential and the assumed amount of hydrogen set, and the standard errors leave that out. The potential feels no long-range field, and nothing keeps a film unpolarised. So a stack's barriers are for the film's middle, between faces whose own can differ by 2 eV. An insulator that is grown on a sheet may meet it quite differently, and its screening of the sheet's gap isn't included.", "A stack has a gap if r²SCAN gives it over 0.3 eV at its one k-point. The others are averaged in, and the mean is unsound if they are the majority.", "By our own rule, a cell is partly crystallised if its cations' strongest Bragg peak is over half a perfect crystal's. Glassy ones have 0.15 to 0.4 of it, and some lie between.", "The hybrid's gaps of these glasses can miss those of real films by about 2 eV either way. Silica's is 9.9 eV against a measured 8.9 (Afanas'ev and Stesmans, 2000).", "The quick quench leaves defects in some films, such as molecules of water, or silicon with under four anions."], "against_photoemission": "In this design's estimate for four sheets, against channels of more than one layer, the insulator's conduction edge over the channel's valence edge is 0.44 eV below one group's measured value.", "this_stack": {"electron_barrier_ev": 2.723, "hole_barrier_ev": 5.733, "r2scan_gap_at_one_k_point_ev": 1.526}, "mean_of_all_stacks": {"electron_barrier_ev": 2.482, "hole_barrier_ev": 5.974, "percent_with_a_gap": 100.0}, "partly_crystallised": false, "strongest_bragg_peak_of_the_cations": 0.166, "closest_pair_across_without_hydrogen": {"atoms": "Te–O", "angstrom": 3.19}, "hydrogens_on_no_anion": 0, "oxygens_with_two_or_more_hydrogens": 0, "silicons_with_under_four_anions": 0, "quench_ps": 14.1, "structure_from_learned_potential": {"lattice_angstrom": [[12.271, 0.0, 0.0], [-6.135, 10.627, 0.0], [0.0, 0.0, 29.309]], "sites_fractional": [["Mo", 0.1671, 0.6684, 0.062], ["Te", 0.8331, 0.3341, 0.0], ["Te", 0.833, 0.3378, 0.121], ["Mo", 0.3333, 0.0006, 0.0625], ["Te", 0.0015, 0.6695, 0.0001], ["Te", 0.9991, 0.6673, 0.1228], ["Mo", 0.1654, 0.1666, 0.0631], ["Te", 0.8329, 0.8341, 0.0008], ["Te", 0.8329, 0.8346, 0.1233], ["Mo", 0.3332, 0.5008, 0.0627], ["Te", 0.0006, 0.1671, 0.0007], ["Te", 0.9986, 0.1683, 0.1238], ["Mo", 0.4995, 0.8347, 0.0628], ["Te", 0.1672, 0.5011, 0.0008], ["Te", 0.1652, 0.5005, 0.1233], ["Mo", 0.5006, 0.3335, 0.0629], ["Te", 0.1672, 0.0018, 0.0011], ["Te", 0.1657, 0.9997, 0.1239], ["Mo", 0.6662, 0.6678, 0.0623], ["Te", 0.3326, 0.3314, 0.0026], ["Te", 0.3333, 0.3341, 0.1239], ["Mo", 0.8337, 0.0016, 0.0621], ["Te", 0.4995, 0.6681, 0.0016], ["Te", 0.4998, 0.6679, 0.1239], ["Mo", 0.6661, 0.1677, 0.0614], ["Te", 0.3339, 0.8348, 0.001], ["Te", 0.3326, 0.8336, 0.124], ["Mo", 0.8333, 0.503, 0.0606], ["Te", 0.499, 0.1671, 0.0007], ["Te", 0.5009, 0.1668, 0.1237], ["Mo", 0.9999, 0.8348, 0.062], ["Te", 0.6646, 0.5003, 0.0006], ["Te", 0.6681, 0.5018, 0.1232], ["Mo", 0.9996, 0.334, 0.0615], ["Te", 0.666, 0.0, 0.0008], ["Te", 0.6674, 0.0025, 0.1235], ["O", 0.3376, 0.7559, 0.3353], ["O", 0.2617, 0.5025, 0.7438], ["Si", 0.5773, 0.3376, 0.8725], ["O", 0.6629, 0.563, 0.7495], ["O", 0.2116, 0.2903, 0.706], ["O", 0.4597, 0.6169, 0.5316], ["Si", 0.4372, 0.8338, 0.2944], ["O", 0.311, 0.5358, 0.3267], ["Si", 0.8048, 0.2043, 0.7666], ["Si", 0.4464, 0.1688, 0.4787], ["O", 0.9888, 0.573, 0.7284], ["O", 0.1624, 0.1712, 0.7851], ["O", 0.6263, 0.6775, 0.6799], ["Si", 0.239, 0.6097, 0.3468], ["O", 0.5682, 0.9803, 0.5625], ["O", 0.999, 0.2541, 0.2757], ["O", 0.7426, 0.2539, 0.4197], ["Si", 0.5929, 0.4776, 0.3638], ["O", 0.5225, 0.1093, 0.454], ["Si", 0.768, 0.9799, 0.4075], ["Si", 0.1414, 0.5144, 0.448], ["Si", 0.9465, 0.9888, 0.6725], ["O", 0.0307, 0.7805, 0.5973], ["O", 0.2355, 0.0895, 0.8554], ["O", 0.0292, 0.0649, 0.3033], ["Si", 0.0742, 0.2125, 0.3103], ["O", 0.6561, 0.0066, 0.4216], ["Si", 0.1855, 0.1626, 0.7313], ["O", 0.9004, 0.4499, 0.611], ["Si", 0.4853, 0.6902, 0.8098], ["O", 0.9056, 0.9354, 0.5451], ["Si", 0.8729, 0.2635, 0.2685], ["O", 0.7304, 0.8323, 0.4027], ["O", 0.9762, 0.9239, 0.4037], ["Si", 0.9746, 0.4822, 0.7712], ["O", 0.1186, 0.7944, 0.6799], ["O", 0.7185, 0.1217, 0.4972], ["O", 0.5316, 0.432, 0.8918], ["O", 0.081, 0.1807, 0.8672], ["O", 0.8207, 0.9838, 0.6912], ["O", 0.7513, 0.1411, 0.2902], ["O", 0.6073, 0.0193, 0.6533], ["O", 0.7917, 0.9497, 0.2742], ["O", 0.4056, 0.9343, 0.2704], ["O", 0.8987, 0.45, 0.3742], ["O", 0.9181, 0.6157, 0.3142], ["O", 0.873, 0.4763, 0.8084], ["O", 0.5711, 0.5177, 0.4148], ["Si", 0.199, 0.1928, 0.8381], ["O", 0.8227, 0.782, 0.4721], ["O", 0.8236, 0.0808, 0.773], ["O", 0.1563, 0.8514, 0.5233], ["O", 0.6194, 0.3648, 0.8184], ["O", 0.9374, 0.6397, 0.5189], ["Si", 0.1393, 0.3135, 0.5775], ["O", 0.946, 0.8581, 0.6632], ["Si", 0.5006, 0.4389, 0.461], ["Si", 0.6895, 0.0072, 0.5317], ["Si", 0.0532, 0.5137, 0.607], ["O", 0.5447, 0.2888, 0.7371], ["O", 0.2771, 0.3759, 0.3885], ["O", 0.0905, 0.4047, 0.599], ["Si", 0.5715, 0.5899, 0.5474], ["O", 0.7503, 0.8245, 0.7548], ["Si", 0.135, 0.2904, 0.4061], ["Si", 0.9276, 0.0597, 0.5725], ["Si", 0.6058, 0.0798, 0.6048], ["O", 0.2506, 0.3999, 0.5431], ["O", 0.2343, 0.7012, 0.7295], ["O", 0.3884, 0.5057, 0.669], ["O", 0.3516, 0.686, 0.8056], ["O", 0.302, 0.0584, 0.477], ["Si", 0.6599, 0.1251, 0.448], ["Si", 0.2431, 0.61, 0.7678], ["O", 0.7122, 0.1754, 0.7236], ["Si", 0.4297, 0.1445, 0.7436], ["O", 0.9584, 0.9225, 0.229], ["O", 0.6499, 0.3623, 0.5898], ["O", 0.4914, 0.2097, 0.5304], ["O", 0.1049, 0.5625, 0.3211], ["O", 0.4672, 0.0496, 0.7182], ["O", 0.7356, 0.2117, 0.5938], ["O", 0.2523, 0.5692, 0.4859], ["O", 0.6871, 0.5864, 0.3281], ["Si", 0.5535, 0.4235, 0.7296], ["O", 0.7191, 0.3585, 0.8855], ["O", 0.9315, 0.3375, 0.7565], ["Si", 0.3213, 0.4322, 0.716], ["O", 0.886, 0.8128, 0.3099], ["Si", 0.9541, 0.5068, 0.3243], ["Si", 0.0592, 0.7247, 0.5515], ["O", 0.0262, 0.1947, 0.5502], ["Si", 0.8379, 0.6779, 0.3338], ["O", 0.8473, 0.6912, 0.3895], ["Si", 0.3627, 0.0818, 0.8493], ["O", 0.798, 0.4779, 0.4502], ["O", 0.1107, 0.5415, 0.7956], ["Si", 0.5312, 0.5445, 0.6532], ["O", 0.0926, 0.366, 0.4395], ["O", 0.3354, 0.9463, 0.8675], ["O", 0.4219, 0.4131, 0.7468], ["O", 0.578, 0.4962, 0.5089], ["O", 0.1911, 0.2446, 0.6118], ["Si", 0.8408, 0.801, 0.4174], ["O", 0.105, 0.6249, 0.5678], ["O", 0.3734, 0.4457, 0.468], ["O", 0.3902, 0.2418, 0.6066], ["O", 0.5796, 0.9105, 0.3151], ["O", 0.8046, 0.0348, 0.3561], ["Si", 0.2393, 0.1436, 0.6035], ["O", 0.8894, 0.0474, 0.443], ["O", 0.4704, 0.296, 0.4528], ["Si", 0.42, 0.4555, 0.8722], ["O", 0.18, 0.015, 0.6356], ["O", 0.6571, 0.3898, 0.3739], ["O", 0.5808, 0.8255, 0.8327], ["O", 0.4105, 0.1057, 0.7971], ["O", 0.9697, 0.0574, 0.624], ["Si", 0.3319, 0.5099, 0.5074], ["O", 0.6914, 0.891, 0.5053], ["Si", 0.7279, 0.0063, 0.3089], ["Si", 0.3235, 0.4105, 0.3367], ["O", 0.0245, 0.5239, 0.4681], ["O", 0.4803, 0.5789, 0.8409], ["O", 0.1146, 0.5834, 0.6546], ["O", 0.4258, 0.7378, 0.254], ["Si", 0.5929, 0.0427, 0.7063], ["O", 0.4982, 0.1171, 0.6098], ["O", 0.8894, 0.3946, 0.2868], ["Si", 0.7834, 0.8323, 0.5169], ["Si", 0.1127, 0.666, 0.6971], ["Si", 0.7787, 0.3557, 0.5804], ["O", 0.0645, 0.9859, 0.4831], ["Si", 0.8973, 0.5087, 0.4918], ["Si", 0.0732, 0.8643, 0.6433], ["O", 0.4696, 0.1938, 0.8812], ["O", 0.4607, 0.4219, 0.3351], ["Si", 0.0185, 0.0354, 0.441], ["Si", 0.181, 0.9913, 0.51], ["Si", 0.9165, 0.9367, 0.2805], ["O", 0.2261, 0.2988, 0.3025], ["O", 0.2993, 0.1317, 0.7245], ["Si", 0.6467, 0.6844, 0.7352], ["O", 0.8471, 0.2598, 0.214], ["O", 0.5417, 0.5394, 0.5991], ["O", 0.7924, 0.0484, 0.5719], ["Si", 0.5087, 0.2388, 0.5843], ["O", 0.0452, 0.2434, 0.3613], ["O", 0.3532, 0.4806, 0.9158], ["O", 0.8282, 0.3925, 0.5278], ["O", 0.3205, 0.332, 0.8449], ["O", 0.0542, 0.0573, 0.7107], ["O", 0.1334, 0.1721, 0.4299], ["Si", 0.7507, 0.9542, 0.7399], ["O", 0.6094, 0.9343, 0.7331], ["O", 0.563, 0.4415, 0.6745], ["O", 0.2054, 0.0829, 0.553], ["O", 0.52, 0.6684, 0.7589], ["Si", 0.7484, 0.3588, 0.8295], ["Si", 0.7706, 0.3925, 0.4044], ["O", 0.2045, 0.5898, 0.4007], ["O", 0.7451, 0.2302, 0.8129], ["O", 0.7065, 0.7146, 0.5502], ["H", 0.4464, 0.0174, 0.2832], ["H", 0.0331, 0.916, 0.2269], ["H", 0.4039, 0.6547, 0.2641], ["H", 0.8127, 0.1772, 0.2008], ["H", 0.0053, 0.1532, 0.8498], ["H", 0.657, 0.8356, 0.8458], ["H", 0.3795, 0.9093, 0.8529], ["H", 0.2849, 0.4952, 0.909]]}, "structure_after_r2scan": {"lattice_angstrom": [[12.271, 0.0, 0.0], [-6.135, 10.627, 0.0], [0.0, 0.0, 29.309]], "sites_fractional": [["Mo", 0.2616, 0.7426, 0.06], ["Te", 0.931, 0.4112, 0.9987], ["Te", 0.9316, 0.4139, 0.1198], ["Mo", 0.431, 0.079, 0.0601], ["Te", 0.0982, 0.7443, 0.9973], ["Te", 0.0966, 0.7445, 0.1213], ["Mo", 0.2614, 0.2412, 0.0609], ["Te", 0.9303, 0.9099, 0.9982], ["Te", 0.9299, 0.9095, 0.119], ["Mo", 0.4301, 0.579, 0.0604], ["Te", 0.0983, 0.2446, 0.9989], ["Te", 0.0951, 0.2431, 0.1218], ["Mo", 0.5968, 0.9084, 0.0593], ["Te", 0.2641, 0.5782, 0.9985], ["Te", 0.2632, 0.5775, 0.1219], ["Mo", 0.6004, 0.4099, 0.0612], ["Te", 0.2651, 0.0789, 0.9982], ["Te", 0.2628, 0.0752, 0.1217], ["Mo", 0.7605, 0.7413, 0.0589], ["Te", 0.432, 0.4095, 0.0016], ["Te", 0.4304, 0.4103, 0.1215], ["Mo", 0.9307, 0.0783, 0.0591], ["Te", 0.5944, 0.7416, 0.9975], ["Te", 0.5975, 0.7438, 0.1215], ["Mo", 0.7625, 0.2433, 0.0597], ["Te", 0.4294, 0.9105, 0.9989], ["Te", 0.4303, 0.9099, 0.1207], ["Mo", 0.9312, 0.5808, 0.0591], ["Te", 0.5972, 0.2446, 0.9987], ["Te", 0.598, 0.2426, 0.1223], ["Mo", 0.0993, 0.9102, 0.059], ["Te", 0.7618, 0.575, 0.9978], ["Te", 0.7658, 0.5796, 0.1215], ["Mo", 0.099, 0.4113, 0.0599], ["Te", 0.7628, 0.077, 0.998], ["Te", 0.7632, 0.0751, 0.1198], ["O", 0.3167, 0.7431, 0.3383], ["O", 0.2419, 0.4841, 0.7428], ["Si", 0.5615, 0.3208, 0.8726], ["O", 0.6436, 0.5433, 0.7495], ["O", 0.1911, 0.2701, 0.7062], ["O", 0.4379, 0.6015, 0.5326], ["Si", 0.4136, 0.8278, 0.2978], ["O", 0.2897, 0.5229, 0.3278], ["Si", 0.7857, 0.1854, 0.7661], ["Si", 0.4251, 0.1546, 0.4792], ["O", 0.9699, 0.5543, 0.7271], ["O", 0.1372, 0.153, 0.786], ["O", 0.603, 0.6577, 0.681], ["Si", 0.2182, 0.5965, 0.3482], ["O", 0.5492, 0.9664, 0.563], ["O", 0.9749, 0.239, 0.2744], ["O", 0.7215, 0.2394, 0.4198], ["Si", 0.5713, 0.463, 0.3639], ["O", 0.5021, 0.0958, 0.4549], ["Si", 0.7463, 0.9665, 0.4072], ["Si", 0.1187, 0.4976, 0.4489], ["Si", 0.9253, 0.9705, 0.6728], ["O", 0.0117, 0.7649, 0.5975], ["O", 0.219, 0.0733, 0.8538], ["O", 0.0066, 0.0525, 0.3049], ["Si", 0.0512, 0.2006, 0.3096], ["O", 0.6337, 0.9915, 0.4223], ["Si", 0.163, 0.143, 0.7326], ["O", 0.8812, 0.4355, 0.6113], ["Si", 0.4661, 0.6733, 0.812], ["O", 0.8843, 0.919, 0.5455], ["Si", 0.8497, 0.2512, 0.2673], ["O", 0.7089, 0.8188, 0.4025], ["O", 0.9539, 0.9079, 0.4044], ["Si", 0.955, 0.4626, 0.7698], ["O", 0.0997, 0.7778, 0.6801], ["O", 0.6984, 0.1083, 0.4975], ["O", 0.5189, 0.418, 0.8911], ["O", 0.1007, 0.2025, 0.8715], ["O", 0.7982, 0.9636, 0.6906], ["O", 0.7291, 0.1259, 0.2885], ["O", 0.5856, 0.0017, 0.6535], ["O", 0.7694, 0.9328, 0.276], ["O", 0.3784, 0.9327, 0.2818], ["O", 0.8789, 0.4394, 0.3762], ["O", 0.897, 0.602, 0.3154], ["O", 0.8531, 0.4571, 0.8065], ["O", 0.5505, 0.5036, 0.4151], ["Si", 0.1933, 0.184, 0.8368], ["O", 0.7994, 0.7667, 0.4725], ["O", 0.803, 0.0614, 0.7719], ["O", 0.1322, 0.8351, 0.5224], ["O", 0.6005, 0.3447, 0.8178], ["O", 0.9139, 0.623, 0.5197], ["Si", 0.1194, 0.2972, 0.5776], ["O", 0.9259, 0.8405, 0.6632], ["Si", 0.4795, 0.4249, 0.4611], ["Si", 0.6703, 0.994, 0.532], ["Si", 0.0341, 0.4991, 0.6065], ["O", 0.5229, 0.2687, 0.7366], ["O", 0.2552, 0.3614, 0.3888], ["O", 0.0703, 0.3894, 0.598], ["Si", 0.55, 0.5745, 0.5479], ["O", 0.7305, 0.8055, 0.7544], ["Si", 0.1125, 0.2764, 0.4056], ["Si", 0.9077, 0.0437, 0.5729], ["Si", 0.5853, 0.0647, 0.6056], ["O", 0.2317, 0.3821, 0.5433], ["O", 0.2158, 0.6836, 0.7294], ["O", 0.3665, 0.4844, 0.6682], ["O", 0.3315, 0.6658, 0.8054], ["O", 0.2807, 0.0438, 0.4774], ["Si", 0.6392, 0.111, 0.4483], ["Si", 0.2239, 0.5913, 0.7676], ["O", 0.6902, 0.1557, 0.7238], ["Si", 0.4088, 0.1246, 0.7446], ["O", 0.9364, 0.9053, 0.2313], ["O", 0.6295, 0.3472, 0.5904], ["O", 0.4705, 0.1951, 0.5309], ["O", 0.084, 0.5498, 0.3227], ["O", 0.4449, 0.0297, 0.7181], ["O", 0.7154, 0.1969, 0.595], ["O", 0.2283, 0.5517, 0.4876], ["O", 0.6661, 0.5725, 0.3288], ["Si", 0.5339, 0.4044, 0.7295], ["O", 0.7037, 0.3416, 0.8845], ["O", 0.9117, 0.3182, 0.7546], ["Si", 0.3007, 0.4126, 0.7156], ["O", 0.8659, 0.8007, 0.3128], ["Si", 0.9332, 0.4932, 0.3257], ["Si", 0.0376, 0.7088, 0.5514], ["O", 0.0067, 0.178, 0.5503], ["Si", 0.817, 0.6641, 0.3349], ["O", 0.8241, 0.6748, 0.3908], ["Si", 0.3463, 0.0644, 0.8501], ["O", 0.7733, 0.461, 0.4515], ["O", 0.0905, 0.5214, 0.7944], ["Si", 0.5106, 0.5256, 0.6535], ["O", 0.0706, 0.3492, 0.4407], ["O", 0.3129, 0.9279, 0.8688], ["O", 0.4027, 0.3954, 0.7458], ["O", 0.5568, 0.4817, 0.5092], ["O", 0.1698, 0.228, 0.6122], ["Si", 0.8179, 0.7858, 0.4177], ["O", 0.0843, 0.6095, 0.567], ["O", 0.3531, 0.4329, 0.4679], ["O", 0.3691, 0.2261, 0.607], ["O", 0.5585, 0.8977, 0.3164], ["O", 0.7832, 0.0246, 0.3565], ["Si", 0.2183, 0.1271, 0.6041], ["O", 0.8674, 0.0329, 0.4429], ["O", 0.4482, 0.2814, 0.4533], ["Si", 0.4033, 0.435, 0.871], ["O", 0.1605, 0.9988, 0.6363], ["O", 0.6353, 0.375, 0.3744], ["O", 0.5626, 0.8125, 0.832], ["O", 0.3955, 0.087, 0.7979], ["O", 0.9495, 0.0401, 0.6243], ["Si", 0.3106, 0.4944, 0.508], ["O", 0.6708, 0.8771, 0.5058], ["Si", 0.7063, 0.9931, 0.3088], ["Si", 0.3015, 0.3972, 0.3369], ["O", 0.0014, 0.5074, 0.4688], ["O", 0.4657, 0.5695, 0.846], ["O", 0.098, 0.5692, 0.6537], ["O", 0.3965, 0.7394, 0.254], ["Si", 0.5709, 0.0231, 0.7068], ["O", 0.4775, 0.102, 0.6101], ["O", 0.8665, 0.3788, 0.2899], ["Si", 0.7613, 0.8171, 0.5174], ["Si", 0.0948, 0.6493, 0.6969], ["Si", 0.7584, 0.3407, 0.5812], ["O", 0.0436, 0.9743, 0.4834], ["Si", 0.8744, 0.4921, 0.4924], ["Si", 0.0539, 0.8477, 0.6438], ["O", 0.4531, 0.1771, 0.8815], ["O", 0.4388, 0.4077, 0.3356], ["Si", 0.9964, 0.0211, 0.4408], ["Si", 0.1589, 0.9764, 0.51], ["Si", 0.8958, 0.9227, 0.282], ["O", 0.2037, 0.2865, 0.3025], ["O", 0.2766, 0.111, 0.7269], ["Si", 0.6259, 0.6644, 0.7364], ["O", 0.8247, 0.2615, 0.214], ["O", 0.5219, 0.5224, 0.5994], ["O", 0.7739, 0.0353, 0.572], ["Si", 0.4882, 0.2241, 0.5849], ["O", 0.0235, 0.2349, 0.3606], ["O", 0.3074, 0.4331, 0.9093], ["O", 0.8067, 0.3759, 0.5285], ["O", 0.3241, 0.3171, 0.8369], ["O", 0.0323, 0.0381, 0.7112], ["O", 0.1106, 0.1565, 0.4282], ["Si", 0.729, 0.9341, 0.7398], ["O", 0.5874, 0.9137, 0.7328], ["O", 0.5437, 0.423, 0.6743], ["O", 0.1836, 0.0659, 0.5537], ["O", 0.501, 0.6478, 0.7615], ["Si", 0.7303, 0.3402, 0.8289], ["Si", 0.7489, 0.3784, 0.4051], ["O", 0.1827, 0.5733, 0.4021], ["O", 0.7277, 0.2117, 0.8125], ["O", 0.6844, 0.7, 0.5508], ["H", 0.4453, 0.0181, 0.2788], ["H", 0.0081, 0.8945, 0.2276], ["H", 0.3898, 0.6592, 0.2598], ["H", 0.7998, 0.1876, 0.1953], ["H", 0.015, 0.1368, 0.8749], ["H", 0.616, 0.8175, 0.8567], ["H", 0.3649, 0.8927, 0.8609], ["H", 0.2236, 0.3591, 0.9083]]}, "definitions": "The barrier for holes is the channel's valence edge less the insulator's, and that for electrons is the insulator's conduction edge less the channel's. By our own rule, the glass's valence edge passes over one filled level for every 20 anions, which in oxides usually puts it 0.2 to 0.7 eV under the highest, and with nitrogen can put it further. Its conduction edge passes over up to as many empty levels that are spread over fewer than ten atoms.", "run_times": ["r²SCAN and HSE06 on the channel in our DFT code, 2 runs (3 to 12 atoms): 17 to 235 s each on 16 vCPUs (AMD EPYC, Intel Xeon).", "melt, quench and vibrations of the glass with PET-MAD, 6 runs (117 atoms): 2,438 to 2,602 s each on 4 vCPUs (AMD EPYC).", "r²SCAN relaxation of the glass in our DFT code, 6 runs (117 atoms): 114 to 294 s each on 16 vCPUs (AMD EPYC, Intel Xeon).", "levels of the glass in our DFT code, once with HSE06 and twice with dielectric-dependent PBE0, 6 runs (117 atoms): 205 to 374 s each on 16 vCPUs (AMD EPYC, Intel Xeon).", "melt and quench of the film with PET-MAD, 16 runs (171 atoms): 975 to 2,880 s each on 4 vCPUs (AMD EPYC, Intel Xeon).", "relaxation of the sheet on the film with PET-MAD and D3, 16 runs (207 atoms): 153 to 1,150 s each on 4 vCPUs (AMD EPYC, Intel Xeon).", "r²SCAN+rVV10 relaxation of the stack in our DFT code, 16 runs (207 atoms): 90 to 247 s each on 16 vCPUs (AMD EPYC, Intel Xeon)."]}